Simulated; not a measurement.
{"formula": "BeAlH5", "space_group": "P2_1", "property": "band gap", "method": {"name": "HSE06, without phonons or spin–orbit coupling, but for the values that name the coupling", "program": "dft", "known_error": "In our tests on crystals other than halides to which it gave 4 to 6 eV, HSE06 missed 14 measured band gaps by 0.4 eV on average, nearly always too narrow, and 28 edges of absorption by as much, either way."}, "structure": {"cell": {"a": 4.655, "b": 4.276, "c": 6.214, "beta": 92.83}, "sites": [["Be", "2a", 0.0022, 0, 0.1202], ["Al", "2a", 0.2439, 0.7398, 0.5008], ["H", "2a", 0.0545, 0.0466, 0.5897], ["H", "2a", 0.1239, 0.2648, 0.017], ["H", "2a", 0.2383, 0.5844, 0.7555], ["H", "2a", 0.2508, 0.8922, 0.2452], ["H", "2a", 0.4493, 0.435, 0.4198]], "relaxed_in": "r²SCAN", "starting_structure": "a calculated one from the Alexandria database"}, "values": {"band_gap_eV": 4.78, "gap_type": "direct", "valence_top_at": "Γ", "conduction_bottom_at": "Γ", "least_direct_gap_eV": 4.78, "band_gap_with_spin_orbit_eV": 4.78}, "ground_state": {"method": "r²SCAN", "program": "dft", "energy_above_hull_meV_per_atom": 13, "band_gap_eV": 4.25, "magnetic_order": "none"}, "notes_on_the_results": {"notes": ["Spin–orbit coupling doesn't change the gap in r²SCAN on this structure, and so is taken not to change HSE06's."]}, "run_times": {"this_property": ["HSE06 single point with band energies (14 atoms, 48 k-points, bands at 1 k-point): 11 s on 16 vCPUs (Intel Xeon).", "r²SCAN+SOC single point with band energies (14 atoms, 72 k-points, with a search for the band edges over many further k-points): 8 s on 16 vCPUs (Intel Xeon).", "Together these used 5.1 vCPU-minutes.", "Of these, the runs added for a study of the band edges with spin–orbit coupling (methods run: r²SCAN+SOC) used 2.1 vCPU-minutes.", "A calculation may also rest on runs that weren't added for it."]}}